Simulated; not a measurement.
{"formula": "Mn6NiGaN2", "space_group": "Fm-3m", "property": "electric field gradients and quadrupole couplings", "method": {"name": "r²SCAN", "program": "dft", "known_error": "In our tests on 74 crystals, none a known magnet or with a U, 83 quadrupole couplings lay typically 10% from the measured ones, but small ones can be far off, and in four salts with nearly degenerate d orbitals Fe's Mössbauer splittings were mostly 1.6 to 3 times too large."}, "notes": ["The gradients are for atoms at rest. Vzz is the tensor's principal value of largest size. A coupling is the size of eQVzz/h, for the isotope's tabulated quadrupole moment Q (Stone, IAEA, INDC(NDS)-0833, 2021).", "The gradients are those of the magnetic state, whose order, uneven filling of the orbitals or slight distortion can give a site a gradient or an asymmetry that the structure's symmetry forbids. Where it makes a site's atoms differ, the largest is given. An NQR line leaves out the hyperfine field of that order, which would split it.", "The remaining notes are on the crystal's structure and ground state.", "r²SCAN can give a metal moments that are too large, or that the real one lacks, and can choose the wrong order.", "r²SCAN's large moments on Mn made several metals' volumes over 5% too large in our tests."], "values": {"sites": {"Mn": {"Vzz_1e21_V_per_m2": -5.95, "asymmetry": 0.7, "Vzz_axis": "along ⟨100⟩ (towards a neighbouring N)", "isotope": "55Mn", "quadrupole_coupling_size_MHz": 47.5, "highest_NQR_line_MHz": 13.2}, "Ni": {"Vzz_1e21_V_per_m2": 0.0}, "Ga": {"Vzz_1e21_V_per_m2": 0.0}, "N": {"Vzz_1e21_V_per_m2": 0.0}}}, "structure": {"cell": {"a": 7.853}, "sites": [["Mn", "24d", 0, 0.25, 0.25], ["Ni", "4a", 0, 0, 0], ["Ga", "4b", 0.5, 0.5, 0.5], ["N", "8c", 0.25, 0.25, 0.25]], "relaxed_in": "r²SCAN", "starting_structure": "a calculated one, made by putting other elements into a structure from the Materials Project or the Crystallography Open Database and relaxing it with the learned potential PET-OMat"}, "ground_state": {"method": "r²SCAN", "program": "dft", "energy_above_hull_meV_per_atom": 23, "magnetic_order": "ferromagnetic"}, "notes_on_the_results": {"notes": ["By Löwdin's projections, Mn's d orbitals hold 5.64 electrons, and dxy + dx²−y² − (dxz + dyz)/2 − dz² is +0.15, with z along the axis of Vzz. These counts move charge from anions to cations, so they compare only between sites with like neighbours, and to about 0.03 electron. A positive imbalance makes Vzz more positive, but uneven p orbitals, which aren't counted, often outweigh it."]}, "run_times": {"this_property": ["r²SCAN single point with electric field gradients, 2 runs (10 atoms, spin-polarised): 23 s (12×12×12 k-mesh) and 29 s (15×15×15 k-mesh) on 16 vCPUs (AMD EPYC).", "r²SCAN single point (10 atoms, 1,024 k-points, spin-polarised): 46 s on 4 vCPUs (AMD EPYC).", "Together these used 17 vCPU-minutes."]}}